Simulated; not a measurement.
{"formula": "Na3WF8", "space_group": "C2/c", "property": "relaxed structure and formation energy", "method": {"name": "r²SCAN+U (U = 3 eV on W)", "program": "dft", "known_error": "On oxides and halides with a U in our tests, it missed measured formation enthalpies by 0.03 eV per atom and volumes by 1% on average. Its competing phases and elements may have used any of our builds. Put on one zero, their energies agreed within 0.13 meV per atom in nine of ten, but about one magnetic run in fifty ended in another state."}, "notes": ["A learned potential took the relaxation's first steps, and DFT finished it. No distortion of lower symmetry was looked for, except any that an order of spins or orbitals brings, so the crystal may be unstable against one.", "The values with spin–orbit coupling rest on a further run, with no atom moved and the spins started along c. All the others leave it out.", "The hull is built from a list of measured and predicted phases of these elements, in the same method. Most of those were relaxed by a learned potential and then loosely by DFT, which in a few left the potential's cell as it was.", "The energies of the metals with a U, and of O₂, F₂ and Cl₂, each have a shift that is fitted to measured formation enthalpies.", "In our tests on fluorides of Cr and Co, the method favoured the metal's higher valence by about 0.2 eV per metal atom, which bears on the energy above the hull.", "A label such as Na1 counts that element's sites, in the structure's order.", "The formation energy is relative to bcc Na, W's fitted energy and F₂'s fitted energy.", "Our list of phases has no other structure of this formula, so none was compared.", "The formation energy isn't corrected for spin–orbit coupling.", "The gap in r²SCAN+U may be too narrow, but a U on Mo or W can also open a gap in a crystal that is really a metal.", "The magnetic orders were compared without spin–orbit coupling, which is strong on W, and can change which is lowest.", "r²SCAN+U can choose the wrong magnetic order, or give one to a crystal that really has none.", "A U can give moments to a compound with one d electron that really has none, as it does the metal SrVO₃, and VO₂, whose ions really pair."], "caution": "Some of these results are doubtful; see the notes after them.", "values": {"formation_energy_eV_per_atom": -2.991, "energy_above_hull_meV_per_atom": 0, "band_gap_eV": 3.74, "gap_is_direct": true, "least_direct_gap_eV": 3.74, "density_g_per_cm3": 4.62, "volume_Å3_per_atom": 12.12, "magnetic_order": "ferromagnetic", "kind_of_order_is_decided_in_this_method": false, "net_moment_μB_per_formula_unit": 1.0, "band_gap_with_spin_orbit_eV": 3.61, "dimensions_of_bonding": 3, "is_polar": false, "nearest_neighbours_Å": {"W–F": 1.98, "Na–F": 2.22}, "neighbours": {"Na1": "6 F (2 at 2.22, 2 at 2.23 and 2 at 2.44 Å)", "Na2": "8 F at 2.27 to 2.57 Å", "W": "8 F at 1.98 to 2.02 Å [WF₈ square antiprism]", "F1, F3 and F4": "1 W at 2.00 to 2.02 Å and 3 Na at 2.22 to 2.57 Å", "F2": "1 W at 1.98 Å and 2 Na at 2.27 and 2.55 Å"}, "shortest_distances_of_other_pairs_Å": {"Na–Na": 3.37, "Na–W": 3.41}, "lowest_mixture_of_other_formulas": [{"formula": "Na3WF7", "space_group": "Cm", "share_of_atoms": 0.458, "formation_energy_eV_per_atom": -2.936, "structure_is_from": "Alexandria"}, {"formula": "Na2WF8", "space_group": "I222", "share_of_atoms": 0.458, "formation_energy_eV_per_atom": -2.913, "structure_is_by_analogy": true}, {"formula": "NaF", "space_group": "Fm-3m", "share_of_atoms": 0.083, "formation_energy_eV_per_atom": -2.962, "structure_is_from": "the Materials Project"}], "energy_above_that_mixture_meV_per_atom": -64}, "structure": {"cell": {"a": 11.446, "b": 5.3, "c": 11.13, "beta": 120.48}, "sites": [["Na", "4c", 0.25, 0.25, 0], ["Na", "8f", 0.1341, 0.243, 0.6004], ["W", "4e", 0, 0.3166, 0.25], ["F", "8f", 0.0591, 0.4696, 0.9202], ["F", "8f", 0.0641, 0.1323, 0.1397], ["F", "8f", 0.1568, 0.112, 0.3905], ["F", "8f", 0.1662, 0.4889, 0.7846]], "relaxed_in": "r²SCAN+U (U = 3 eV on W)", "before_relaxation": {"source": "a guess, made by putting other elements into another crystal's structure, and relaxing or resizing it with learned potentials", "space_group": "C2/c", "cell": {"a": 11.453, "b": 5.307, "c": 11.101, "beta": 120.85}, "sites": [["Na", "4c", 0.25, 0.25, 0], ["Na", "8f", 0.134, 0.2435, 0.6024], ["W", "4e", 0, 0.3114, 0.25], ["F", "8f", 0.0589, 0.4704, 0.9192], ["F", "8f", 0.0605, 0.1257, 0.1369], ["F", "8f", 0.1571, 0.1043, 0.3881], ["F", "8f", 0.1663, 0.4915, 0.7857]]}}, "notes_on_the_results": {"notes": ["The lowest orders that were compared lie within 1 meV per magnetic atom of each other, so in this method the crystal would order only below about 10 K, if at all, unless other pairs of spins couple more strongly.", "Through its 6 F, Na1 shares edges with 4 Na and 2 W, and corners with 4 Na (Na–F–Na 113 to 116°) and 2 W. Through its 8 F, Na2 shares a face with 1 W, edges with 5 Na and 2 W, and corners with 4 Na and 1 W. Through its 8 F, W shares faces with 2 Na, edges with 6 Na, and corners with 4 Na.", "The relaxed crystal is itself among the listed phases, one built by analogy with a form of Na₃TaF₈.", "The magnetic order is undecided, since the lowest states are too close to rank with confidence.", "The gap depends on the order: in r²SCAN+U and on the same k-points, another state, with opposed spins and no net moment, has a gap that is 0.09 eV wider.", "Occupations of the d shells' natural orbitals, out of 1 for each spin, with U = 3 eV on W: W, majority 0.98, 0.29, 0.28 × 3 and minority 0.28, 0.27 × 2, 0.26, 0.15.", "The electrons with a U may settle in several states, and this is the lowest that a search found in this cell.", "The band gap is direct, at a point near k = (0, 0.5, 0). Both edges of the gap belong to the majority spin. The valence bands are as high at the zone-boundary point k = (0.5, 0.5, −0.5), to within 0.01 eV. Here k is in the reciprocal axes of the conventional cell."]}, "run_times": {"relaxation_and_ground_state": ["The learned potential PET-MAD, first guess at the structure, which DFT may not use (24 atoms): 11 s on 4 vCPUs (AMD EPYC).", "r²SCAN+U single point, 12 runs (spin-polarised): from 5 s (48 atoms, 10 k-points, light settings) to 50 s (24 atoms, 144 k-points) on 16 vCPUs, summing to 2.8 min.", "r²SCAN+U single point, 8 runs (24 atoms, light settings): from 12 s to 45 s (both of those: 24 k-points, spin-polarised) on 4 vCPUs (Intel Xeon), summing to 3.8 min.", "r²SCAN+U search for the lowest filling of the orbitals, 2 runs (24 atoms, 12 k-points, spin-polarised, light settings): 11 s to 2.1 min each on 4 vCPUs (Intel Xeon).", "r²SCAN+U relaxation (24 atoms, 50 k-points, spin-polarised, 6 steps): 37 s on 16 vCPUs (Intel Xeon).", "r²SCAN+U single point with band energies, 4 runs (24 atoms, spin-polarised): from 6 s (24 k-points, bands at 18 k-points) to 55 s (144 k-points, bands at 87 k-points) on 16 vCPUs, summing to 1.9 min.", "r²SCAN+U+SOC single point with band energies, 2 runs (24 atoms, 24 k-points): 15 s (with a search for the band edges over many further k-points) and 50 s (bands at 18 k-points) on 16 vCPUs.", "Together these used 2.1 vCPU-hours."]}}